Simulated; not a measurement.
{"formula": "BaPrMn2O6", "space_group": "P4/mmm", "property": "orbital make-up of the electronic states", "method": {"name": "r²SCAN+U (U = 1.7 eV on Mn), with Löwdin's projections of the states", "program": "our DFT code", "known_error": "In our tests on eleven compounds of Cr to Ni, VASP's U, which acts on other orbitals than our DFT code's, gave the d states 1 to 9 points more of the valence edge, in one made the lowest empty state another band's, and moved the d states' centre up by up to 0.4 eV and the anion's p down by up to 0.6 in the five where those were compared, while another choice of orbitals often changes a share by 10 to 60% of itself."}, "notes": ["Our DFT code projects the states on free atoms' orbitals, made orthogonal by Löwdin's method, and our own script averages over energy, so counts and shares are approximate.", "A shell's centre is the mean energy of the middle 80% of its filled states, over all its element's atoms, and its marks are the means around their 10% and 90% points. Its count includes its share of the bonds, so a formally empty shell has one too.", "What a shell has below the lowest energy that is counted, as in the 2s bands of N, O and F, is left out, so its count can be short.", "Energies are from the Fermi level, and states are counted down to −12 eV, or −17 for Ba 5p. A shell may have gaps between its marks, so its centre is a mean and needn't be a level. Weight in a distant band can pull a mark far out, and the centre too.", "The U lowers the filled states of the shell that it acts on and raises the empty ones, so these figures depend on its size.", "Densities of states are of both spins, and are converged to about 5%, except beside narrow peaks and in dips. Those at the Fermi level are averaged over about 0.1 eV, so beside a steep edge they take in its tail.", "The rest of the states lies in shells that aren't named, such as most elements' outer s, or in no orbital, as between the atoms. Most metals' empty p shells aren't projected on, so their neighbours' counts and shares take in part of that weight.", "The empty d shell of Ba is projected on for the shares, and not for the counts.", "The d shells of Ba and Pr are wide enough to take in part of the neighbours' states, so their weight in the filled states and at the Fermi level can be too high.", "These states are calculated without spin–orbit coupling, which would split Ba 5p.", "The remaining notes are on the crystal's structure and ground state.", "Pr is calculated as trivalent, with its 4f electrons held in the core, so their moment and levels are left out. Its PAW file is pslibrary's, regenerated with an added f projector that was set by agreement with VASP.", "r²SCAN+U can choose the wrong magnetic order, or give one to a crystal that really has none."], "caution": "The crystal's structure or ground state is in some doubt; see the notes after the results.", "structure": {"cell": {"a": 3.903, "c": 7.797}, "sites": [["Ba", "1a", 0, 0, 0], ["Pr", "1b", 0, 0, 0.5], ["Mn", "2h", 0.5, 0.5, 0.2528], ["O", "1c", 0.5, 0.5, 0], ["O", "1d", 0.5, 0.5, 0.5], ["O", "4i", 0, 0.5, 0.2712]], "relaxed_in": "r²SCAN+U (U = 1.7 eV on Mn)", "starting_structure": "a calculated one from the Materials Project"}, "values": {"filled_shells": {"Ba 5p": {"electrons_per_atom": 5.9, "centre_eV": -11.2, "lower_mark_eV": -11.5, "upper_mark_eV": -9.2}, "Pr 5d": {"electrons_per_atom": 1.2, "centre_eV": -3.6, "lower_mark_eV": -5.9, "upper_mark_eV": -1.8}, "Mn 3d": {"electrons_per_atom": 4.9, "centre_eV": -4.35, "lower_mark_eV": -6.1, "upper_mark_eV": -1.4}, "O 2p": {"electrons_per_atom": 5.1, "centre_eV": -3.29, "lower_mark_eV": -5.9, "upper_mark_eV": -1.5}}, "states_at_the_fermi_level_per_eV_per_atom": 0.094, "mean_states_per_eV_per_atom_in_ranges_from_the_fermi_level": {"−1.5 to 0 eV": 0.28, "−0.3 to 0 eV": 0.12, "0 to 0.3 eV": 0.088, "0 to 1.5 eV": 0.088}, "shares_at_the_fermi_level_percent": {"Mn 3d": 54, "O 2p": 37, "the rest": 8}, "states_at_the_fermi_level_per_eV_per_atom_of_its_element": {"Ba 5d": 0.002, "Pr 5d": 0.003, "Mn 3d": 0.25, "O 2p": 0.058}}, "ground_state": {"method": "r²SCAN+U", "program": "our DFT code", "energy_above_hull_meV_per_atom": 1, "magnetic_order_without_4f_moments": "ferromagnetic"}, "notes_on_the_results": {"notes": ["Within 1.5 eV of the Fermi level the density of states, per eV and atom and averaged over about 0.1 eV, is highest (1.08) at the lower end of that range. Within 1.5 eV of the Fermi level it is lowest (0.057) at −0.85 eV.", "The remaining notes are on the crystal's structure and ground state.", "The Mn ions lie on a symmetry axis and, by a rough count from the net moment, may have their d level partly filled, and no run started from a Jahn–Teller distortion that alternates from ion to ion. So r²SCAN+U could have missed a gap that needs such a distortion, or an order of the orbitals or charges.", "The electrons with a U may settle in several states, and this is the lowest that a search found in this cell.", "The crystal comes out as a metal with its U, which suits insulators: a U favours moments, and an order of charges or orbitals that would open a gap can be missed."]}, "run_times": {"this_property": ["Our DFT code, r²SCAN+U single point with density of states, 2 runs (10 atoms, 405 k-points, 2,601-point k-mesh for the density of states, spin-polarised): 26 to 30 s each on 16 vCPUs (AMD EPYC).", "Of these, the runs added for the analysis of the shells (methods run: r²SCAN+U) used 6.9 vCPU-minutes.", "Of these, the runs added for the analysis of the Fermi level (methods run: r²SCAN+U) used 8.0 vCPU-minutes.", "A calculation may also rest on runs that weren't added for it."]}}